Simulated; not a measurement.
{"formula": "WN2", "space_group": "Fd-3m", "property": "point defect", "of": {"defect": "N vacancy"}, "method": {"name": "DD-RSH-CAM supercell at one k-point, with the atoms held where r²SCAN left them after a search in PBEsol, and corrected for its size", "program": "VASP 6.6.1, with our DFT code for the band gap and the permittivities, and pydefect 0.10.1 for the correction", "known_error": "Seven anion vacancies' levels were 0.2 eV from measured ones on average."}, "notes": ["Charges from +3 to −1 were calculated, in a supercell of 48 atoms whose images lie 12.0 Å apart. There, at one mean-value k-point, away from Γ, VASP relaxed nine defect structures with PBEsol, and then, with r²SCAN, the best at each charge that the defect held. A relaxation stops, often at its first step in the second functional, once it is predicted to gain under 4 meV more in the first or 8 meV in the second, and that gain is counted. One that runs out of steps may have up to 50 meV left. The size correction (after Kumagai and Oba) uses a static permittivity of 24.", "A shallow level's depth isn't the hybrid's own, since the model takes its mass and permittivity from the study in r²SCAN."], "caution": "Some of these results are doubtful; see the notes after them.", "values": {"host_band_gap_eV": 1.81, "stable_charges": [1, 0], "transition_levels": [{"charges": "+1/0", "above_valence_band_eV": 1.81, "below_conduction_band_eV": 0.0, "kind": "shallow donor"}]}, "structure": {"origin_choice": 2, "cell": {"a": 8.504}, "sites": [["W", "8a", 0.125, 0.125, 0.125], ["N", "16c", 0, 0, 0]], "relaxed_in": "r²SCAN", "starting_structure": "a calculated one from the Materials Project"}, "ground_state": {"method": "r²SCAN", "program": "our DFT code", "energy_above_hull_meV_per_atom": 166, "magnetic_order": "none"}, "notes_on_the_results": {"notes": ["VASP then ran DD-RSH-CAM on two of the defect's structures and on the perfect cell, with the atoms held. Those are the states that were stable in r²SCAN or might become so, and the hybrid hasn't tested any other charge. The valence-band top is the perfect cell's highest level, moved by r²SCAN's step from its k-point to the true top, and the gap of 1.8 eV is DD-RSH-CAM's by our DFT code. These values leave out spin–orbit coupling, which narrows the ground state's gap by 0.05 eV. DD-RSH-CAM's share of exact exchange falls from 100% at short range to 12% at long range, which is the inverse of the crystal's electronic permittivity, and is half way between at 0.5 Å. Where a band edge is made of d levels whose shell isn't full, DD-RSH-CAM's gap can be far too wide: by 1 to 3 eV in the monoxides from MnO to NiO (Liu et al., 2020, J. Phys.: Condens. Matter 32, 015502). In our tests it is 0.7 eV too wide in TiO₂, whose shell is empty, and in LiCoO₂, whose cobalt has no moment, it is 6.5 eV where HSE06 gives 4.2.", "As the Fermi level rises through the gap, the defect's charge goes from +1 to 0. (+1/0) is shallow: no deeper state of its electron was found, and a hydrogen-like model with a calculated band mass of 0.23 free-electron masses binds it by under 0.01 eV. No negative state was found to be stable in the gap.", "Counting from the valence-band top, the study from r²SCAN's energies, in HSE06's gap of 1.4 eV, has (+1/0) shallow, under 0.01 eV from the conduction-band bottom by a hydrogen-like model.", "At a charge of +1, its 2 nearest W (at first 1.84 Å away) move about 0.2 Å inwards.", "At a charge of 0, DD-RSH-CAM leaves a force of 1.2 eV/Å, net of any in the perfect cell, on an atom of a localised state that misses being stable by 0.28 eV, so that state might gain up to some tenths of an eV by relaxing.", "The remaining notes are on the crystal's structure and ground state.", "The crystal's relaxation moved far from the starting structure.", "The crystal's relaxation began in space group I-42d with 6 atoms in the primitive cell, and ended within 0.03 Å of the higher symmetry of space group Fd-3m.", "Another structure of this formula, one from the Materials Project in space group P6_3/mmc, lies 59 meV per atom below the crystal.", "At its size, the gap in r²SCAN is typically 20 to 40% too narrow, by our tests, and can be under half the real one."]}, "run_times": {"this_property": ["Our DFT code, r²SCAN DFPT permittivity and Born charges with their ground state (6 atoms, 5×5×5 k-mesh, 8×8×8 k-mesh for the density and further k-points of its own for the field's response): 1.9 min on 4 vCPUs (AMD EPYC).", "Our DFT code, RPA@r²SCAN dielectric matrix at one q-point with its ground state (6 atoms, 4 k-points, 641 empty bands, 150 eV screening cutoff): 8 s on 16 vCPUs (AMD EPYC).", "Our DFT code, DD-RSH-CAM single point (6 atoms, 5×5×5 k-mesh): 28 s on 16 vCPUs (AMD EPYC).", "Our DFT code, DD-RSH-CAM's screened stand-in single point with band energies (6 atoms, 5×5×5 k-mesh, bands at 1 k-point): 32 s on 16 vCPUs (AMD EPYC).", "Our DFT code, r²SCAN single point (6 atoms, 6×6×6 k-mesh): 8 s on 4 vCPUs (AMD EPYC).", "Our DFT code, HSE06 single point with band energies (6 atoms, 5×5×5 k-mesh, bands at 1 k-point): 33 s on 16 vCPUs (AMD EPYC).", "Our DFT code, HSE06 single point (6 atoms, 5×5×5 k-mesh): 28 s on 16 vCPUs (AMD EPYC).", "Our DFT code, r²SCAN single point with band energies (6 atoms, 5×5×5 k-mesh, bands at 4 k-points): 5 s on 4 vCPUs (AMD EPYC).", "Our DFT code, r²SCAN DFPT Γ-point phonons, permittivity and Born charges with their ground state (6 atoms, 5×5×5 k-mesh, 8×8×8 k-mesh for the density and further k-points of its own for the field's response): 36 s on 16 vCPUs (AMD EPYC).", "pydefect, finite-size charge corrections, 10 runs: 2 to 3 s each on 4 vCPUs, summing to 21 s.", "Its runs, timed or not, include those on the perfect crystal, and the semilocal search for the defect's structures."]}}